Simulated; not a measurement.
{"formula": "BiNiSbO6", "space_group": "P4_2nm", "property": "a calculation that gave no result", "of": {"calculation": "magnetocrystalline anisotropy", "settings": {"functional": "r2SCAN", "self-consistent": false}}, "method": {"name": "magnetocrystalline anisotropy, for the crystal as relaxed in r²SCAN+U (U = 2.4 eV on Ni)", "program": "dft"}, "notes": ["The remaining notes are on the crystal's structure and ground state.", "In our tests on oxides of divalent Mn or Ni, the gap in r²SCAN with a U was mostly too narrow, by up to 1.8 eV.", "r²SCAN+U can choose the wrong magnetic order, or give one to a crystal that really has none."], "caution": "The crystal's structure or ground state is in some doubt; see the notes after the results.", "structure": {"cell": {"a": 4.747, "c": 9.491}, "sites": [["Bi", "2a", 0, 0, 0], ["Ni", "2a", 0, 0, 0.3317], ["Sb", "2a", 0, 0, 0.6653], ["O", "4c", 0.1871, 0.1871, 0.5035], ["O", "4c", 0.1943, 0.1943, 0.8246], ["O", "4c", 0.2021, 0.2021, 0.1684]], "relaxed_in": "r²SCAN+U (U = 2.4 eV on Ni)", "starting_structure": "a calculated one from the Alexandria database"}, "ground_state": {"method": "r²SCAN+U", "program": "dft", "energy_above_hull_meV_per_atom": 17, "magnetic_order": "antiferromagnetic"}, "notes_on_the_results": {"notes": ["The anisotropy is not settled, since the spins' response to spin–orbit coupling comes out unstable. An unstable response may be the method's fault, or the calculated collinear order may be no minimum.", "The remaining notes are on the crystal's structure and ground state.", "The ground state's band edges weren't searched for again with spin–orbit coupling, so its gap with that may be too wide."]}, "run_times": {"this_calculation": ["r²SCAN single point with force-theorem magnetic anisotropy, stopped by an error, 3 runs (36 atoms, 32 k-points, spin-polarised): 2.6 to 4.4 min each on 16 vCPUs (AMD EPYC), summing to 9.9 min."]}}